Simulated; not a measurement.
{"material": "SnS on MoS₂", "family": "stacked monolayers of unlike semiconductors", "design": {"first": "MoS2", "second": "SnS"}, "what": "The band offsets of one monolayer on another. The barrier for an electron is the second sheet's conduction edge less the first's, and for a hole the first's valence edge less the second's. Where a sheet's two faces are of different elements, the one named last faces the other sheet. A polar sheet's free structure may be given either way up. No sheet's stability was tested. Structures are Cartesian, in Å.", "method": "Each free sheet is relaxed in r²SCAN+rVV10 within its structure type, after a rough relaxation in PBEsol. Its band edges against the vacuum are HSE06's, with r²SCAN's shift by spin–orbit coupling. A slightly strained common cell, relaxed in r²SCAN+rVV10, adds the dipole that joining makes. It stands for a twisted or incommensurate stack, on which the spacing and binding depend. The sheets' mixing of states and screening of each other are left out, as are excitons, and an alloy is one ordered cell. All is in VASP, without spin polarisation.", "check_against_measurements": {"summary": "No barrier for electrons was scored against a measurement in this family. Five between dichalcogenides of Mo, W or Pt were missed by 0.07 eV on average (Baranowski 2017, Li 2021, Catanzaro 2023, Zhao 2024, Zhang 2025). The one that was found for another sheet, from MoS₂ into BN, is converted from two measurements for holes that disagree (Xing 2020, Huberich 2026), and the calculation is 1.3 eV under their mean. The barrier for holes failed its check, mostly through doubtful measurements that it missed by up to 2.8 eV, as from WSe₂ into SnS₂ (Zribi 2019). It was 0.4 to 0.5 eV too small into BN from three dichalcogenides (Ulstrup 2019, Sushko 2020, Magorrian 2022), and 0.4 too large from MoSe₂ into PbI₂ (Xiao 2020). From WS₂ into GaS it is 0.97 eV, against 0.58 for stoichiometric GaS and 0.92 for a sulphur-poor film (Lu 2021). The least change below is a guess from those misses. No binding energy was checked.", "properties": {"barrier for electrons": {"bar": "unchecked", "least_change_taken_as_resolved": "0.6 eV"}}, "failed": {"barrier for holes": "an error in a change of 1.12 eV, against a bar of 0.35 and 1.07 for predicting no change, mostly through three doubtful measurements among nine"}}, "first": {"name": "MoS2", "formula": "MoS2", "structure_type": "trigonal prisms, like MoS₂", "edges_against_the_facing_vacuum_eV": {"r2SCAN": {"valence": -6.111, "conduction": -4.344}, "HSE06": {"valence": -6.361, "conduction": -4.207}, "HSE06_with_spin_orbit_shift": {"valence": -6.286, "conduction": -4.212}}, "edges_in_this_cell's_zone": ["K", "K"], "gap_eV": 2.074, "least_direct_gap_eV": 2.074, "vacuum_rise_from_far_to_facing_side_eV": 0.0, "before_relaxing": {"symbols": ["S", "Mo", "S"], "cell": [[3.1571, 0.0, 0.0], [-1.57855, 2.734129, 0.0], [0.0, 0.0, 17.153204]], "positions": [[-0.0, 1.822753, 7.0], [0.0, 0.0, 8.576602], [-0.0, 1.822753, 10.153204]]}, "relaxed": {"symbols": ["S", "Mo", "S"], "cell": [[3.174149, 0.0, 0.0], [-1.587075, 2.748894, 0.0], [0.0, 0.0, 17.111484]], "positions": [[-0.0, 1.832596, 7.0], [-0.0, 0.0, 8.555742], [-0.0, 1.832596, 10.111484]]}}, "second": {"name": "SnS", "formula": "SnS", "structure_type": "puckered, like black phosphorus", "edges_against_the_facing_vacuum_eV": {"r2SCAN": {"valence": -4.925, "conduction": -3.03}, "HSE06": {"valence": -5.128, "conduction": -2.912}, "HSE06_with_spin_orbit_shift": {"valence": -5.123, "conduction": -2.997}}, "edges_in_this_cell's_zone": ["0.56 Å⁻¹ from Γ", "0.66 Å⁻¹ from Γ"], "gap_eV": 2.126, "least_direct_gap_eV": 2.324, "vacuum_rise_from_far_to_facing_side_eV": -0.0, "before_relaxing": {"symbols": ["Sn", "S", "Sn", "S"], "cell": [[4.026, 0.0, 0.0], [0.0, 4.4408, 0.0], [0.0, 0.0, 16.5864]], "positions": [[0.0, 0.177632, 9.5864], [2.013, 2.042768, 9.5864], [2.013, 2.398032, 7.0], [0.0, -0.177632, 7.0]]}, "relaxed": {"symbols": ["Sn", "S", "Sn", "S"], "cell": [[3.966142, 0.0, 0.0], [0.0, 4.347258, 0.0], [0.0, 0.0, 16.953471]], "positions": [[0.0, 0.215361, 9.953471], [1.983071, 1.958268, 9.53263], [1.983071, 2.38899, 7.0], [0.0, 4.131897, 7.420841]]}}, "alignment": "type II, with electrons in MoS₂ and holes in SnS, 1.09 eV apart", "barriers_from_first_into_second_eV": {"electron": 1.041, "hole": -0.988}, "stack": {"principal_strains": [[0.0068, -0.0125], [0.013, -0.0067]], "spacing_A": 3.313, "rigid_binding_meV_per_A2": 19.63, "rise_of_second_sheet_by_the_dipole_eV": -0.174, "before_relaxing": {"symbols": ["S", "Mo", "S", "S", "Mo", "S", "S", "Mo", "S", "S", "Mo", "S", "S", "Mo", "S", "S", "Mo", "S", "S", "Mo", "S", "S", "Mo", "S", "S", "Mo", "S", "S", "Mo", "S", "S", "Mo", "S", "S", "Mo", "S", "S", "Mo", "S", "S", "Mo", "S", "S", "Mo", "S", "S", "Mo", "S", "S", "Mo", "S", "S", "Mo", "S", "Sn", "S", "Sn", "S", "Sn", "S", "Sn", "S", "Sn", "S", "Sn", "S", "Sn", "S", "Sn", "S", "Sn", "S", "Sn", "S", "Sn", "S", "Sn", "S", "Sn", "S", "Sn", "S", "Sn", "S", "Sn", "S", "Sn", "S", "Sn", "S"], "cell": [[9.539442, 0.0, 0.0], [2.901088, 16.368519, 0.0], [0.0, 0.0, 23.943955]], "positions": [[7.872111, 4.546811, 7.0], [9.446533, 5.456173, 8.555742], [7.872111, 4.546811, 10.111484], [6.328658, 1.818725, 7.0], [7.90308, 2.728087, 8.555742], [6.328658, 1.818725, 10.111484], [7.686294, 15.459157, 7.0], [6.359628, 0.0, 8.555742], [7.686294, 15.459157, 10.111484], [9.322655, 12.731071, 7.0], [10.897077, 13.640433, 8.555742], [9.322655, 12.731071, 10.111484], [7.779202, 10.002984, 7.0], [9.353624, 10.912346, 8.555742], [7.779202, 10.002984, 10.111484], [6.235749, 7.274898, 7.0], [7.810172, 8.18426, 8.555742], [6.235749, 7.274898, 10.111484], [4.692297, 4.546811, 7.0], [6.266719, 5.456173, 8.555742], [4.692297, 4.546811, 10.111484], [3.148844, 1.818725, 7.0], [4.723266, 2.728087, 8.555742], [3.148844, 1.818725, 10.111484], [4.50648, 15.459157, 7.0], [3.179814, 0.0, 8.555742], [4.50648, 15.459157, 10.111484], [6.142841, 12.731071, 7.0], [7.717263, 13.640433, 8.555742], [6.142841, 12.731071, 10.111484], [4.599388, 10.002984, 7.0], [6.173811, 10.912346, 8.555742], [4.599388, 10.002984, 10.111484], [3.055936, 7.274898, 7.0], [4.630358, 8.18426, 8.555742], [3.055936, 7.274898, 10.111484], [1.512483, 4.546811, 7.0], [3.086905, 5.456173, 8.555742], [1.512483, 4.546811, 10.111484], [9.508472, 1.818725, 7.0], [1.543453, 2.728087, 8.555742], [9.508472, 1.818725, 10.111484], [10.866107, 15.459157, 7.0], [0.0, 0.0, 8.555742], [10.866107, 15.459157, 10.111484], [2.963027, 12.731071, 7.0], [4.537449, 13.640433, 8.555742], [2.963027, 12.731071, 10.111484], [10.959016, 10.002984, 7.0], [2.993997, 10.912346, 8.555742], [10.959016, 10.002984, 10.111484], [9.415563, 7.274898, 7.0], [1.450544, 8.18426, 8.555742], [9.415563, 7.274898, 10.111484], [7.322563, 14.629696, 13.990484], [8.040823, 12.081807, 14.411325], [8.428956, 11.90161, 16.943955], [10.851839, 12.991169, 16.523114], [11.239972, 12.810972, 13.990484], [2.41879, 10.263083, 14.411325], [2.806923, 10.082885, 16.943955], [5.229806, 11.172445, 16.523114], [5.617939, 10.992247, 13.990484], [6.336198, 8.444358, 14.411325], [6.724331, 8.264161, 16.943955], [9.147215, 9.35372, 16.523114], [9.535348, 9.173523, 13.990484], [10.253607, 6.625634, 14.411325], [10.64174, 6.445437, 16.943955], [3.525182, 7.534996, 16.523114], [3.913315, 7.354799, 13.990484], [4.631574, 4.80691, 14.411325], [5.019707, 4.626712, 16.943955], [7.442591, 5.716272, 16.523114], [7.830724, 5.536074, 13.990484], [8.548983, 2.988185, 14.411325], [8.937116, 2.807988, 16.943955], [1.820558, 3.897547, 16.523114], [2.208691, 3.71735, 13.990484], [2.92695, 1.169461, 14.411325], [3.315083, 0.989263, 16.943955], [5.737966, 2.078823, 16.523114], [6.126099, 1.898626, 13.990484], [9.745447, 15.719256, 14.411325], [10.13358, 15.539058, 16.943955], [9.655375, 0.260099, 16.523114], [3.405155, 16.44842, 13.990484], [4.123414, 13.900531, 14.411325], [4.511547, 13.720334, 16.943955], [6.93443, 14.809893, 16.523114]]}, "relaxed": {"symbols": ["S", "Mo", "S", "S", "Mo", "S", "S", "Mo", "S", "S", "Mo", "S", "S", "Mo", "S", "S", "Mo", "S", "S", "Mo", "S", "S", "Mo", "S", "S", "Mo", "S", "S", "Mo", "S", "S", "Mo", "S", "S", "Mo", "S", "S", "Mo", "S", "S", "Mo", "S", "S", "Mo", "S", "S", "Mo", "S", "S", "Mo", "S", "S", "Mo", "S", "Sn", "S", "Sn", "S", "Sn", "S", "Sn", "S", "Sn", "S", "Sn", "S", "Sn", "S", "Sn", "S", "Sn", "S", "Sn", "S", "Sn", "S", "Sn", "S", "Sn", "S", "Sn", "S", "Sn", "S", "Sn", "S", "Sn", "S", "Sn", "S"], "cell": [[9.539442, 0.0, 0.0], [2.901088, 16.368519, 0.0], [0.0, 0.0, 23.381838]], "positions": [[7.867158, 4.550997, 7.006314], [9.445154, 5.457595, 8.564482], [7.873687, 4.536115, 10.122112], [6.327803, 1.818424, 7.0], [7.913494, 2.723225, 8.555878], [6.341073, 1.815365, 10.108321], [7.681987, 15.456723, 7.012252], [9.272357, 16.364356, 8.559568], [7.696639, 15.471203, 10.125485], [9.322437, 12.730561, 7.027223], [10.903349, 13.636623, 8.585773], [9.319741, 12.737378, 10.150914], [7.774303, 10.005683, 7.030545], [9.352377, 10.912531, 8.590829], [7.768693, 10.005737, 10.152422], [6.232948, 7.275106, 7.022354], [7.806347, 8.18372, 8.587929], [6.225755, 7.267793, 10.147353], [4.691402, 4.546512, 7.014492], [6.269105, 5.451451, 8.577121], [4.69018, 4.543864, 10.136518], [3.146221, 1.819643, 7.018081], [4.729862, 2.724803, 8.571332], [3.151791, 1.825586, 10.141939], [4.508257, 15.458885, 7.023535], [3.186932, 0.001596, 8.578299], [4.513503, 15.462423, 10.1446], [6.141313, 12.729577, 7.023842], [7.721684, 13.640576, 8.580552], [6.144088, 12.735174, 10.148256], [4.596572, 10.00133, 7.02104], [6.172033, 10.909969, 8.586598], [4.589824, 9.993108, 10.143342], [3.04969, 7.276871, 7.011546], [4.628611, 8.177378, 8.576263], [3.042133, 7.270226, 10.122129], [1.508093, 4.546013, 7.009526], [3.086374, 5.452586, 8.56832], [1.501555, 4.55696, 10.125256], [9.518523, 1.813543, 7.01257], [1.547505, 2.729383, 8.577444], [9.50754, 1.823379, 10.139864], [10.877152, 15.452596, 7.016791], [2.910697, 16.366386, 8.582185], [10.867532, 15.46121, 10.143213], [2.963607, 12.73164, 7.024165], [4.544817, 13.638397, 8.58317], [2.965979, 12.727423, 10.141735], [10.951555, 10.010398, 7.021693], [2.996609, 10.907504, 8.580012], [10.957083, 10.001059, 10.142206], [9.403431, 7.284677, 7.01391], [10.985725, 8.18373, 8.572074], [9.409445, 7.272973, 10.138416], [7.303399, 14.616473, 13.457837], [8.0581, 12.060832, 13.822813], [8.428558, 11.905055, 16.367427], [10.850348, 12.992647, 15.981006], [11.229613, 12.820885, 13.435063], [2.433972, 10.26139, 13.811735], [2.803419, 10.095938, 16.36067], [5.230941, 11.175775, 15.980829], [5.62175, 11.003544, 13.438305], [6.360546, 8.451834, 13.824433], [6.727663, 8.273894, 16.369578], [9.155392, 9.344796, 15.975468], [9.538138, 9.177172, 13.431167], [10.275156, 6.613841, 13.811088], [10.638046, 6.453343, 16.360646], [3.528085, 7.537458, 16.004048], [3.929331, 7.367711, 13.46865], [4.64294, 4.802983, 13.837993], [5.017109, 4.637222, 16.381838], [7.443485, 5.71967, 15.993252], [7.827539, 5.560373, 13.448671], [8.546117, 2.992199, 13.805218], [8.929429, 2.813005, 16.353392], [1.823335, 3.892378, 15.991895], [2.21441, 3.703163, 13.459139], [2.934647, 1.137249, 13.828659], [3.308143, 0.989074, 16.376232], [5.738158, 2.073555, 16.031087], [6.091171, 1.916629, 13.486269], [9.735893, 15.71716, 13.811921], [10.124554, 15.544917, 16.35954], [0.108791, 0.257919, 15.973632], [0.493366, 0.080087, 13.429356], [4.120013, 13.894552, 13.8127], [4.505747, 13.725677, 16.363706], [6.935534, 14.799269, 16.001075]]}}, "run_times": ["r²SCAN+rVV10 relaxation of a free sheet in VASP, on 10×10 k-points (3 atoms): 214 s on 16 vCPUs (AMD EPYC).", "r²SCAN and HSE06 bands of a free sheet in VASP, on 18×18 k-points (3 atoms): 207 s on 16 vCPUs (AMD EPYC).", "r²SCAN bands of a free sheet with spin–orbit coupling in VASP, on 36×36 k-points, 2 runs (3 to 4 atoms): 238 to 2,094 s each on 16 vCPUs (AMD EPYC).", "r²SCAN+rVV10 relaxation of a free sheet in VASP, on 8×8 k-points (4 atoms): 1,563 s on 16 vCPUs (AMD EPYC).", "r²SCAN and HSE06 bands of a free sheet in VASP, on 12×12 k-points (4 atoms): 526 s on 16 vCPUs (AMD EPYC).", "r²SCAN+rVV10 search for the stack's spacing in VASP, on 3×2 k-points (90 atoms): 6,115 s on 60 vCPUs (AMD EPYC).", "r²SCAN+rVV10 relaxation of the stack in VASP, on 3×2 k-points, 2 runs (90 atoms): 1,457 to 3,391 s each on 60 vCPUs (AMD EPYC, Intel Xeon).", "r²SCAN+rVV10 energy and dipole of the stack in VASP, on 3×2 k-points (90 atoms): 1,520 s on 60 vCPUs (AMD EPYC).", "r²SCAN+rVV10 energy and dipole of the stack's lower sheet in VASP, on 3×2 k-points (54 atoms): 534 s on 60 vCPUs (Intel Xeon).", "r²SCAN+rVV10 energy and dipole of the stack's upper sheet in VASP, on 3×2 k-points (36 atoms): 915 s on 60 vCPUs (Intel Xeon)."]}